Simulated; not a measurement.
{"formula": "CuRh3O6", "space_group": "R3", "property": "magnetic ground state among collinear orders", "method": {"name": "r²SCAN", "program": "dft", "known_error": "On oxides and halides that come out as metals without a U in our tests, it told rightly whether a magnet has a net moment or is an antiferromagnet in 25 of 44, and gave moments to 32 of 38 that have no magnetic order. Its competing phases and elements may have used any of our builds. Put on one zero, their energies agreed within 0.13 meV per atom in nine of ten, but about one magnetic run in fifty ended in another state."}, "notes": ["The moments are spins alone, and a site's is that within a sphere whose radius is about 0.4 of its atom's shortest bond.", "A label such as Rh1 counts that element's sites, in the structure's order.", "r²SCAN binds monovalent Cu in oxides too weakly against divalent Cu and the metal, by about 0.1 eV for each Cu atom in our test against measurement. So it makes Cu₂O unstable against CuO and Cu, though the real one is stable.", "Without a U, r²SCAN can turn an insulating oxide or halide with moments into a metal.", "r²SCAN can give a metal moments that are too large, or that the real one lacks, and can choose the wrong order."], "caution": "Some of these results are doubtful; see the notes after them.", "structure": {"cell": {"a": 5.099, "c": 13.776}, "sites": [["Cu", "3a", 0, 0, 0], ["Rh", "3a", 0, 0, 0.201], ["Rh", "3a", 0, 0, 0.5077], ["Rh", "3a", 0, 0, 0.7053], ["O", "9b", 0.0029, 0.6975, 0.1057], ["O", "9b", 0.0328, 0.3646, 0.2722]], "relaxed_in": "r²SCAN", "starting_structure": "a calculated one from the Alexandria database"}, "values": {"magnetic_order": "ferromagnetic", "kind_of_order_is_decided_in_this_method": true, "net_moment_μB_per_formula_unit": 2.0, "magnetisation_T": 0.23, "site_moments_μB": {"Cu": 0.74, "Rh1": 0.14, "Rh2": 0.23, "Rh3": 0.11, "O1": 0.12, "O2": 0.11}, "spin_polarisation_at_fermi_level_percent": -98, "whole_band_gap_of_the_insulating_spin_eV": 1.5, "list_of_orders": [{"order": "parallel spins", "energy_meV_per_magnetic_atom": 0}, {"order": "spins opposed in none of the Cu–Cu pairs at 5.10 Å and all at 5.45 Å", "energy_meV_per_magnetic_atom": 18.3}, {"order": "spins opposed in 2/3 of the Cu–Cu pairs at 5.10 Å and 1/3 at 5.45 Å", "energy_meV_per_magnetic_atom": 19.6}, {"order": "spins opposed in 2/3 of the Cu–Cu pairs at 5.10 Å and 2/3 at 5.45 Å", "energy_meV_per_magnetic_atom": 23}]}, "ground_state": {"method": "r²SCAN", "program": "dft", "energy_above_hull_meV_per_atom": 47}, "notes_on_the_results": {"notes": ["By their coarse meshes of k-points, the list's energies can be several meV off.", "The polarisation is averaged over about 0.1 eV, and is negative since it favours the minority spin.", "This is the lowest state found from 14 collinear starts. The list's distances and energies, per Cu, are from rougher runs with fewer k-points, on the structure relaxed from parallel spins. With the full k-points, and relaxed only where that promised a gain, the best other state lies 18.3 meV per Cu higher. The list leaves out the state without moments, which lies at +283.", "It is a half-metal, with its gap in the majority spin."]}}